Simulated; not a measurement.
{"formula": "Li2ZnSnSe4", "space_group": "Pc", "property": "the gap in a hybrid whose exact exchange follows the crystal's screening at every distance", "method": {"name": "a range-separated dielectric-dependent hybrid, starting from the crystal as relaxed in r²SCAN", "program": "dft", "run_in": "DD-RSH-CAM with spin–orbit coupling", "in_general": "DD-RSH-CAM (Chen et al., 2018, Phys. Rev. Materials 2, 073803) has full exact exchange at short range, and at long range a share 1/ε∞, by r²SCAN. Elements beyond Ni bring spin–orbit coupling, except beside some lanthanides. Zero-point motion is omitted. On 37 semiconductors without O or Cu, at measured cells, its mean error was 0.16 eV, and plain HSE06's 0.22. Many oxides' gaps are 0.5 to 1 eV too wide. The DFT code gives the permittivity, the screening and the levels. Our own scripts fit the range, and find the band edges, taking levels between the k-mesh's points from a like hybrid of shorter range."}, "notes": ["The DFT code calculated the crystal as relaxed in r²SCAN, with no atom moved, and made its orbitals self-consistent in the dielectric-dependent hybrid DD-RSH-CAM. Here its share of exact exchange falls from 100% at short range to 18.6% at long range, and the rest is PBE's. The share is half way down when two electrons are 0.41 Å apart."], "structure": {"cell": {"a": 6.732, "b": 7.068, "c": 10.738, "beta": 128.78}, "sites": [["Li", "2a", 0, 0.1598, 0], ["Li", "2a", 0.2534, 0.335, 0.755], ["Zn", "2a", 0.7475, 0.3249, 0.2509], ["Sn", "2a", 0.4995, 0.1729, 0.5028], ["Se", "2a", 0.1166, 0.1822, 0.4982], ["Se", "2a", 0.382, 0.3277, 0.2515], ["Se", "2a", 0.6275, 0.1673, 0.0086], ["Se", "2a", 0.8689, 0.3455, 0.7507]], "relaxed_in": "r²SCAN", "starting_structure": "a measured one from the Crystallography Open Database"}, "values": {"band_gap_by_DD-RSH-CAM_in_eV": 3.14, "excess_of_the_least_direct_gap_over_the_band_gap_by_DD-RSH-CAM_in_eV": 0, "electronic_permittivity_by_r²SCAN": 5.39, "inverse_range_of_the_screening_in_Å⁻¹": 1.15}, "notes_on_the_results": {"notes": ["The share at long range is the inverse of the electronic permittivity, which by perturbation theory in r²SCAN is 5.39, the mean of the principal values 5.21, 5.48 and 5.48.", "The inverse range, μ = 1.15 Å⁻¹, is fitted to the screening, as calculated at 1654 wavevectors in the random-phase approximation on r²SCAN's bands.", "Band gap in DD-RSH-CAM, with spin–orbit coupling: 3.14 eV, direct, at Γ. Without the coupling the band gap is 3.26 eV. The change that the coupling makes was found on a coarser k-mesh."]}, "run_times": {"this_calculation": ["r²SCAN DFPT permittivity and Born charges with their ground state (16 atoms, 36 k-points, further k-points of its own for the field's response): 67 s on 16 vCPUs (AMD EPYC).", "RPA@r²SCAN dielectric matrix at one q-point with its ground state (16 atoms, 2 k-points, 1,662 empty bands, 150 eV screening cutoff): 57 s on 16 vCPUs (AMD EPYC).", "DD-RSH-CAM single point, 2 runs (16 atoms): 59 s (12 k-points) and 3.2 min (36 k-points) on 16 vCPUs (AMD EPYC).", "DD-RSH-CAM's screened stand-in single point with band energies, 2 runs (16 atoms, bands at 7 k-points): 1.7 min (12 k-points) and 12 min (36 k-points) on 16 vCPUs.", "r²SCAN+SOC single point with band energies (16 atoms, 3×3×3 k-mesh, with a search for the band edges over many further k-points): 32 s on 16 vCPUs (AMD EPYC).", "DD-RSH-CAM+SOC single point (16 atoms, 12 k-points): 5.7 min on 16 vCPUs (AMD EPYC).", "Together these used 7.0 vCPU-hours."]}}